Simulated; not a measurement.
{"pair": "Te–W", "atomic_numbers": [52, 74], "series": ["Short-range repulsion between Te and another atom", "Short-range repulsion between W and another atom"], "about": "The energy of two neutral atoms as they're pushed together, over that of the separate atoms in the same method. It sets how an ion scatters and slows in plasma etching, sputtering and implantation. Each value is that of the lowest electronic state found with the nuclei at rest. A real collision can be too fast to stay in that state, and can eject electrons, and in a solid the neighbours change the last few eV.", "method": "All-electron calculations in PySCF, spin-unrestricted, with scalar relativity (spin-free X2C), Gaussian nuclei, density fitting and no spin–orbit coupling. The basis is Dyall's uncontracted all-electron triple-zeta one, to which we added even-tempered diffuse functions, and d and f functions in its gaps. It has no counterpoise correction. Of the functionals, r²SCAN is the main one, and only ωB97M-V has a term for dispersion.", "search": "At each distance r²SCAN searched the spins and the numbers of filled σ, π, δ and φ orbitals, in the like double-zeta basis, with real orbitals and the symmetry C2v. It moved one electron at a time, tried the neighbouring distances' configurations and orbitals, and tried opposite spins on the two atoms. The other methods ranked up to twelve of its configurations within 2 eV of its lowest, in that basis. Its own lowest few and each of theirs were then run in the triple-zeta basis, where each method gives its lowest. They all start from r²SCAN's orbitals, so they can miss a state that it puts higher or lacks, as where Hartree–Fock would part the two spins further, or slide into another of the same symmetry. No solution's stability was tested, so one may be a saddle point, and too high. For each free atom, up to eight within 2 eV were run in every method. A d-block atom was also run from every high-spin filling of its s and d orbitals, and of their hybrids. Under about 100 eV, Hartree–Fock then made a like search of its own for the pair, and gives the lower of its two results. MP2 and CCSD(T) weren't run on that search's states.", "correlated_methods": "CCSD(T) is unrestricted MP2 in the triple-zeta basis, plus the difference between CCSD(T) and MP2 in the double-zeta one, without its highest empty orbitals. For the pair it's the lowest over the configurations that are lowest in r²SCAN, ωB97M-V or MP2. A run with an amplitude over 0.6 has broken down, and isn't counted, for the pair or for an atom. CCSD(T) also needs the same Hartree–Fock determinant in both bases. So under 100 eV it isn't given where a jump in the difference between their MP2 correlation energies suggests otherwise, as at about 0.2% of points. MP2 and CCSD(T) correlate the outer 42 of the 126 electrons, and are given only at distances where a gap still lies between those and the rest. In MP2 tests of four heavy pairs that freeze shallow shells, that raised the repulsion by up to 4% at 20 to 110 eV, and by up to 16% at a few eV.", "formulas": "ZBL, Kr–C and Molière aren't calculations of this pair. They're the general screened Coulomb formulas that simulators of sputtering and implantation use, with the last two on Firsov's screening length, as in SDTrimSP's manual (Mutzke et al., report IPP 2019-02).", "numerical_checks": "A sample of 89 pairs was searched again, about twice as widely. Atoms with open d shells are the hardest to search, and there is one such atom in 39 of those pairs, and two in 14. Of the sample's 1845 distances, the second search was over 0.05 eV lower at 5 (at worst by 0.08 eV, for Mg–La at 2.2 Å, or 4% of its energy of 2.11 eV), and the first at 4 (at worst by 0.12 eV, for Br–Zr at 2 Å, or 7.1% of its energy of -1.67 eV). At 24 test geometries of 12 pairs, a much finer grid, exact integrals on the same density, and dropping fewer nearly dependent functions each moved r²SCAN's repulsion by at most 0.004 eV, and at most 0.7%.", "lab_check": "This sort of pair hasn't been checked against measurements, which we have only for pairs of noble gases. Pairs of noble gases missed our check against 26 curves of 14 pairs, which were fitted to the scattering of fast beams between 1954 and 1974, and mostly come from one review (Leonas, Sov. Phys. Usp. 15, 266 (1973)). At the middles of those curves, from 0.4 to 78 eV, r²SCAN's closest approach is off by a mean 5.4% (the mark was 5%, the signed mean is +3.7% and the worst 13%), CCSD(T)'s by 5.4% and the ZBL formula's by 9.7%. In its changes between pairs, of a mean 0.61 Å, r²SCAN is off by 21% (the mark was a third), with the right sign in 219 of the 222 over 0.1 Å.", "doubts": ["All the methods lack spin–orbit coupling, which is strong in W. In rough tests of six pairs with W, Pt, Pb or Bi (smeared r²SCAN without spin, in the double-zeta basis), it raised the repulsion by 8 to 48% at 2 to 5 eV, and moved it by up to 5% near 35 eV, and by at most 0.6% over 200 eV. So the last few eV are probably too low, and the free atom's spin needn't be the real one's.", "Some of these results are doubtful; see the notes after them."], "free_atoms_in_r²SCAN": {"Te": {"spin": 2, "highest_filled_level_eV": -5.5}, "W": {"spin": 6, "highest_filled_level_eV": -4.3}}, "energies_eV": [{"distance_Å": 0.4, "r²SCAN": 8357.6, "LDA": 8336.2, "PBE0": 8352.2, "ωB97M-V": 8356.7, "Hartree–Fock": 8366.4, "ZBL": 9253.9, "Kr–C": 8066.9, "Molière": 9775.4}, {"distance_Å": 0.45, "r²SCAN": 5774.9, "LDA": 5757.7, "PBE0": 5771.3, "ωB97M-V": 5775.0, "Hartree–Fock": 5783.4, "ZBL": 6517.6, "Kr–C": 5609.8, "Molière": 7062.5}, {"distance_Å": 0.5, "r²SCAN": 4123.1, "LDA": 4109.0, "PBE0": 4120.5, "ωB97M-V": 4123.5, "Hartree–Fock": 4131.0, "ZBL": 4696.1, "Kr–C": 3990.0, "Molière": 5179.3}, {"distance_Å": 0.6, "r²SCAN": 2255.8, "LDA": 2244.5, "PBE0": 2254.3, "ωB97M-V": 2256.4, "Hartree–Fock": 2265.3, "ZBL": 2570.0, "Kr–C": 2128.6, "Molière": 2875.8}, {"distance_Å": 0.7, "r²SCAN": 1290.3, "LDA": 1281.1, "PBE0": 1289.6, "ωB97M-V": 1291.2, "Hartree–Fock": 1300.7, "ZBL": 1482.9, "Kr–C": 1197.5, "Molière": 1645.4}, {"distance_Å": 0.8, "r²SCAN": 761.9, "LDA": 754.4, "PBE0": 761.5, "ωB97M-V": 762.7, "Hartree–Fock": 771.3, "ZBL": 890.2, "Kr–C": 699.5, "Molière": 961.6}, {"distance_Å": 0.9, "r²SCAN": 469.6, "LDA": 463.2, "PBE0": 469.3, "ωB97M-V": 470.1, "Hartree–Fock": 478.0, "ZBL": 551.6, "Kr–C": 419.7, "Molière": 570.9}, {"distance_Å": 1.0, "r²SCAN": 299.8, "LDA": 294.1, "PBE0": 299.6, "ωB97M-V": 300.1, "Hartree–Fock": 307.8, "ZBL": 351.1, "Kr–C": 256.8, "Molière": 343.3}, {"distance_Å": 1.1, "r²SCAN": 195.0, "LDA": 189.8, "PBE0": 194.8, "ωB97M-V": 195.3, "Hartree–Fock": 202.9, "MP2": 193.1, "CCSD(T)": 195.2, "ZBL": 228.8, "Kr–C": 159.4, "Molière": 208.5}, {"distance_Å": 1.2, "r²SCAN": 128.1, "LDA": 123.4, "PBE0": 128.0, "ωB97M-V": 128.3, "Hartree–Fock": 135.7, "MP2": 125.9, "CCSD(T)": 128.0, "ZBL": 152.3, "Kr–C": 100.1, "Molière": 127.7}, {"distance_Å": 1.3, "r²SCAN": 85.07, "LDA": 80.92, "PBE0": 85.01, "ωB97M-V": 85.26, "Hartree–Fock": 92.25, "MP2": 82.81, "CCSD(T)": 84.8, "ZBL": 103.3, "Kr–C": 63.4, "Molière": 78.72}, {"distance_Å": 1.4, "r²SCAN": 56.76, "LDA": 53.46, "PBE0": 56.9, "ωB97M-V": 57.15, "Hartree–Fock": 62.55, "MP2": 55.17, "CCSD(T)": 56.69, "ZBL": 71.32, "Kr–C": 40.44, "Molière": 48.83}, {"distance_Å": 1.5, "r²SCAN": 37.31, "LDA": 34.2, "PBE0": 37.37, "ωB97M-V": 37.45, "Hartree–Fock": 42.26, "MP2": 35.73, "CCSD(T)": 37.06, "ZBL": 50.02, "Kr–C": 25.94, "Molière": 30.44}, {"distance_Å": 1.6, "r²SCAN": 23.3, "LDA": 20.4, "PBE0": 23.28, "ωB97M-V": 23.29, "Hartree–Fock": 28.34, "MP2": 21.76, "CCSD(T)": 22.91, "ZBL": 35.58, "Kr–C": 16.72, "Molière": 19.07}, {"distance_Å": 1.8, "r²SCAN": 7.503, "LDA": 5.034, "PBE0": 7.491, "ωB97M-V": 7.391, "Hartree–Fock": 11.75, "MP2": 6.21, "CCSD(T)": 7.015, "ZBL": 18.65, "Kr–C": 7.033, "Molière": 7.563}, {"distance_Å": 2.0, "r²SCAN": 0.637, "LDA": -1.542, "PBE0": 0.635, "ωB97M-V": 0.48, "Hartree–Fock": 3.999, "MP2": -0.09, "CCSD(T)": 0.108, "ZBL": 10.16, "Kr–C": 2.996, "Molière": 3.038}, {"distance_Å": 2.2, "r²SCAN": -2.24, "LDA": -3.94, "PBE0": -2.142, "ωB97M-V": -2.11, "Hartree–Fock": 0.602, "MP2": -2.362, "CCSD(T)": -2.363, "ZBL": 5.696, "Kr–C": 1.289, "Molière": 1.232}, {"distance_Å": 2.4, "r²SCAN": -3.142, "LDA": -4.374, "PBE0": -3.033, "ωB97M-V": -2.865, "Hartree–Fock": -0.738, "MP2": -2.879, "CCSD(T)": -3.093, "ZBL": 3.262, "Kr–C": 0.56, "Molière": 0.504}], "closest_approach": {"about": "The turning point of a head-on collision with that energy in the centre-of-mass frame, by interpolating each method's energies.", "values": [{"energy_eV": 1, "distance_Å": {"r²SCAN": 1.983, "LDA": 1.899, "PBE0": 1.983, "ωB97M-V": 1.975, "Hartree–Fock": 2.165, "MP2": 1.947, "CCSD(T)": 1.959, "ZBL": 2.842, "Kr–C": 2.261, "Molière": 2.247}, "formulas'_errors_in_%_of_r²SCAN's_distance": {"ZBL": 43.3, "Kr–C": 14.0, "Molière": 13.3}, "of_the_methods_but_Hartree–Fock": {"spread_in_%_of_r²SCAN's_distance": 4.3, "against_ZBL": "all stop the atoms closer together"}}, {"energy_eV": 3, "distance_Å": {"r²SCAN": 1.91, "LDA": 1.845, "PBE0": 1.909, "ωB97M-V": 1.904, "Hartree–Fock": 2.043, "MP2": 1.878, "CCSD(T)": 1.892, "ZBL": 2.431, "Kr–C": 2.0, "Molière": 2.003}, "formulas'_errors_in_%_of_r²SCAN's_distance": {"ZBL": 27.2, "Kr–C": 4.7, "Molière": 4.8}, "of_the_methods_but_Hartree–Fock": {"spread_in_%_of_r²SCAN's_distance": 3.4, "against_ZBL": "all stop the atoms closer together"}}, {"energy_eV": 10, "distance_Å": {"r²SCAN": 1.755, "LDA": 1.715, "PBE0": 1.755, "ωB97M-V": 1.753, "Hartree–Fock": 1.833, "MP2": 1.732, "CCSD(T)": 1.747, "ZBL": 2.005, "Kr–C": 1.718, "Molière": 1.739}, "formulas'_errors_in_%_of_r²SCAN's_distance": {"ZBL": 14.3, "Kr–C": -2.1, "Molière": -0.9}, "of_the_methods_but_Hartree–Fock": {"spread_in_%_of_r²SCAN's_distance": 2.3, "against_ZBL": "all stop the atoms closer together"}}, {"energy_eV": 30, "distance_Å": {"r²SCAN": 1.548, "LDA": 1.527, "PBE0": 1.548, "ωB97M-V": 1.548, "Hartree–Fock": 1.586, "MP2": 1.537, "CCSD(T)": 1.545, "ZBL": 1.651, "Kr–C": 1.467, "Molière": 1.503}, "formulas'_errors_in_%_of_r²SCAN's_distance": {"ZBL": 6.7, "Kr–C": -5.2, "Molière": -2.9}, "of_the_methods_but_Hartree–Fock": {"spread_in_%_of_r²SCAN's_distance": 1.4, "against_ZBL": "all stop the atoms closer together"}}, {"energy_eV": 100, "distance_Å": {"r²SCAN": 1.26, "LDA": 1.25, "PBE0": 1.26, "ωB97M-V": 1.261, "Hartree–Fock": 1.279, "MP2": 1.255, "CCSD(T)": 1.26, "ZBL": 1.309, "Kr–C": 1.2, "Molière": 1.25}, "formulas'_errors_in_%_of_r²SCAN's_distance": {"ZBL": 3.8, "Kr–C": -4.8, "Molière": -0.8}, "of_the_methods_but_Hartree–Fock": {"spread_in_%_of_r²SCAN's_distance": 0.9, "against_ZBL": "all stop the atoms closer together"}}, {"energy_eV": 300, "distance_Å": {"r²SCAN": 1.0, "LDA": 0.996, "PBE0": 1.0, "ωB97M-V": 1.0, "Hartree–Fock": 1.006, "ZBL": 1.036, "Kr–C": 0.968, "Molière": 1.027}, "formulas'_errors_in_%_of_r²SCAN's_distance": {"ZBL": 3.6, "Kr–C": -3.2, "Molière": 2.7}, "of_the_methods_but_Hartree–Fock": {"spread_in_%_of_r²SCAN's_distance": 0.5, "against_ZBL": "all stop the atoms closer together"}}, {"energy_eV": 1000, "distance_Å": {"r²SCAN": 0.747, "LDA": 0.746, "PBE0": 0.747, "ωB97M-V": 0.748, "Hartree–Fock": 0.749, "ZBL": 0.777, "Kr–C": 0.733, "Molière": 0.793}, "formulas'_errors_in_%_of_r²SCAN's_distance": {"ZBL": 3.9, "Kr–C": -2.0, "Molière": 6.0}, "of_the_methods_but_Hartree–Fock": {"spread_in_%_of_r²SCAN's_distance": 0.2, "against_ZBL": "all stop the atoms closer together"}}, {"energy_eV": 3000, "distance_Å": {"r²SCAN": 0.551, "LDA": 0.551, "PBE0": 0.551, "ωB97M-V": 0.551, "Hartree–Fock": 0.552, "ZBL": 0.573, "Kr–C": 0.544, "Molière": 0.593}, "formulas'_errors_in_%_of_r²SCAN's_distance": {"ZBL": 4.0, "Kr–C": -1.3, "Molière": 7.5}, "of_the_methods_but_Hartree–Fock": {"spread_in_%_of_r²SCAN's_distance": 0.1, "against_ZBL": "all stop the atoms closer together"}}]}, "momentum_transfer_cross_section": {"about": "The classical scattering integral of 1 − cos θ over the impact area, at that energy in the centre-of-mass frame, by our own quadrature. A calculated curve counts only where it's positive, so the pair's attraction is left out. The nuclear stopping is the energy that the moving atom loses to one at rest, integrated over the impact area, and so is that area times half its loss in a head-on collision. It's for the elements' mean masses, and leaves out electronic stopping.", "values": [{"energy_eV": 100, "area_Å²": {"r²SCAN": 5.76, "LDA": 5.66, "PBE0": 5.76, "ωB97M-V": 5.77, "Hartree–Fock": 5.93, "MP2": 5.71, "CCSD(T)": 5.76, "ZBL": 6.17, "Kr–C": 5.1, "Molière": 5.47}, "formulas'_errors_in_%_of_r²SCAN's_area": {"ZBL": 7.1, "Kr–C": -11.5, "Molière": -5.1}, "nuclear_stopping": {"Te on W": {"energy_in_the_laboratory_eV": 169, "eV_Å²": {"r²SCAN": 472.0, "ZBL": 505.0}}, "W on Te": {"energy_in_the_laboratory_eV": 244, "eV_Å²": {"r²SCAN": 680.0, "ZBL": 728.0}}}}, {"energy_eV": 300, "area_Å²": {"r²SCAN": 3.71, "LDA": 3.67, "PBE0": 3.7, "ωB97M-V": 3.71, "Hartree–Fock": 3.76, "ZBL": 3.93, "Kr–C": 3.4, "Molière": 3.77}, "formulas'_errors_in_%_of_r²SCAN's_area": {"ZBL": 6.1, "Kr–C": -8.3, "Molière": 1.8}, "nuclear_stopping": {"Te on W": {"energy_in_the_laboratory_eV": 508, "eV_Å²": {"r²SCAN": 911.0, "ZBL": 966.0}}, "W on Te": {"energy_in_the_laboratory_eV": 732, "eV_Å²": {"r²SCAN": 1310.0, "ZBL": 1390.0}}}}, {"energy_eV": 1000, "area_Å²": {"r²SCAN": 2.11, "LDA": 2.1, "PBE0": 2.11, "ωB97M-V": 2.11, "Hartree–Fock": 2.12, "ZBL": 2.27, "Kr–C": 2.01, "Molière": 2.33}, "formulas'_errors_in_%_of_r²SCAN's_area": {"ZBL": 7.5, "Kr–C": -4.6, "Molière": 10.2}, "nuclear_stopping": {"Te on W": {"energy_in_the_laboratory_eV": 1694, "eV_Å²": {"r²SCAN": 1730.0, "ZBL": 1860.0}}, "W on Te": {"energy_in_the_laboratory_eV": 2441, "eV_Å²": {"r²SCAN": 2490.0, "ZBL": 2680.0}}}}, {"energy_eV": 3000, "area_Å²": {"r²SCAN": 1.19, "LDA": 1.19, "PBE0": 1.19, "ωB97M-V": 1.19, "Hartree–Fock": 1.19, "ZBL": 1.28, "Kr–C": 1.15, "Molière": 1.36}, "formulas'_errors_in_%_of_r²SCAN's_area": {"ZBL": 7.7, "Kr–C": -3.3, "Molière": 14.6}, "nuclear_stopping": {"Te on W": {"energy_in_the_laboratory_eV": 5082, "eV_Å²": {"r²SCAN": 2920.0, "ZBL": 3150.0}}, "W on Te": {"energy_in_the_laboratory_eV": 7322, "eV_Å²": {"r²SCAN": 4210.0, "ZBL": 4540.0}}}}]}, "electronic_states": {"about": "In r²SCAN. The screening is the energy as a share of the bare nuclei's repulsion. The spin is the excess of electrons with one spin over those with the other, or 2S. Where S² is well over S(S + 1), the determinant mixes several spin states, and its spin needn't be the true ground state's. Other methods' spins are given where their lowest configuration's differs. A dipole is positive if the second atom's end is. The next configuration's energy is over the lowest's, and is given only where one that was run lies within 1 eV. It has to differ in its numbers of σ, π, δ or φ electrons, or of doubly filled orbitals.", "values": [{"distance_Å": 0.4, "screening": 0.0603, "electrons": "43 σ, 52 π, 24 δ, 7 φ", "spin": 2, "S²": 2.01, "highest_filled_level_eV": -5.43, "dipole_D": 1.64, "starts_tried": 15}, {"distance_Å": 0.45, "screening": 0.0469, "electrons": "44 σ, 52 π, 24 δ, 6 φ", "spin": 0, "S²": 1.06, "highest_filled_level_eV": -4.95, "dipole_D": 2.65, "spin_in_other_methods": {"LDA": 2, "PBE0": 2, "ωB97M-V": 2, "Hartree–Fock": 2}, "next_configuration_eV": 0.85, "starts_tried": 18}, {"distance_Å": 0.5, "screening": 0.0372, "electrons": "45 σ, 52 π, 24 δ, 5 φ", "spin": 2, "S²": 2.0, "highest_filled_level_eV": -5.53, "dipole_D": 3.87, "next_configuration_eV": 0.42, "starts_tried": 16}, {"distance_Å": 0.6, "screening": 0.0244, "electrons": "46 σ, 52 π, 24 δ, 4 φ", "spin": 0, "S²": 0.0, "highest_filled_level_eV": -5.12, "dipole_D": -1.34, "starts_tried": 8}, {"distance_Å": 0.7, "screening": 0.0163, "electrons": "46 σ, 52 π, 24 δ, 4 φ", "spin": 0, "S²": 0.0, "highest_filled_level_eV": -4.74, "dipole_D": -2.38, "starts_tried": 8}, {"distance_Å": 0.8, "screening": 0.011, "electrons": "46 σ, 52 π, 24 δ, 4 φ", "spin": 0, "S²": 0.0, "highest_filled_level_eV": -4.64, "dipole_D": -2.53, "starts_tried": 7}, {"distance_Å": 0.9, "screening": 0.00763, "electrons": "46 σ, 52 π, 24 δ, 4 φ", "spin": 0, "S²": 0.0, "highest_filled_level_eV": -4.71, "dipole_D": -2.2, "starts_tried": 7}, {"distance_Å": 1.0, "screening": 0.00541, "electrons": "46 σ, 52 π, 24 δ, 4 φ", "spin": 0, "S²": 0.0, "highest_filled_level_eV": -4.8, "dipole_D": -1.68, "starts_tried": 7}, {"distance_Å": 1.1, "screening": 0.00387, "electrons": "46 σ, 52 π, 24 δ, 4 φ", "spin": 0, "S²": 0.0, "highest_filled_level_eV": -4.87, "dipole_D": -1.15, "starts_tried": 8}, {"distance_Å": 1.2, "screening": 0.00277, "electrons": "46 σ, 52 π, 24 δ, 4 φ", "spin": 0, "S²": 0.0, "highest_filled_level_eV": -4.9, "dipole_D": -0.82, "starts_tried": 34}, {"distance_Å": 1.3, "screening": 0.002, "electrons": "46 σ, 52 π, 24 δ, 4 φ", "spin": 0, "S²": 0.0, "highest_filled_level_eV": -4.42, "dipole_D": -0.76, "starts_tried": 39}, {"distance_Å": 1.4, "screening": 0.00143, "electrons": "47 σ, 52 π, 23 δ, 4 φ", "spin": 2, "S²": 2.01, "highest_filled_level_eV": -4.45, "dipole_D": -1.03, "spin_in_other_methods": {"Hartree–Fock": 6}, "next_configuration_eV": 0.69, "starts_tried": 45}, {"distance_Å": 1.5, "screening": 0.00101, "electrons": "47 σ, 52 π, 23 δ, 4 φ", "spin": 2, "S²": 2.01, "highest_filled_level_eV": -3.89, "dipole_D": -0.29, "spin_in_other_methods": {"Hartree–Fock": 6}, "next_configuration_eV": 0.08, "starts_tried": 42}, {"distance_Å": 1.6, "screening": 0.000673, "electrons": "48 σ, 52 π, 22 δ, 4 φ", "spin": 0, "S²": 1.01, "highest_filled_level_eV": -4.8, "dipole_D": 0.63, "spin_in_other_methods": {"LDA": 2, "PBE0": 2, "ωB97M-V": 2, "Hartree–Fock": 4, "MP2": 2, "CCSD(T)": 2}, "next_configuration_eV": 0.68, "starts_tried": 40}, {"distance_Å": 1.8, "screening": 0.000244, "electrons": "48 σ, 52 π, 22 δ, 4 φ", "spin": 0, "S²": 1.01, "highest_filled_level_eV": -4.7, "dipole_D": 1.0, "spin_in_other_methods": {"LDA": 2, "PBE0": 2, "ωB97M-V": 2, "Hartree–Fock": 4, "MP2": 2, "CCSD(T)": 2}, "next_configuration_eV": 0.48, "starts_tried": 41}, {"distance_Å": 2.0, "screening": 2.3e-05, "electrons": "48 σ, 52 π, 22 δ, 4 φ", "spin": 0, "S²": 1.01, "highest_filled_level_eV": -4.72, "dipole_D": 1.18, "spin_in_other_methods": {"LDA": 2, "PBE0": 2, "ωB97M-V": 2, "Hartree–Fock": 4, "CCSD(T)": 2}, "next_configuration_eV": 0.1, "starts_tried": 41}, {"distance_Å": 2.2, "screening": -8.89e-05, "electrons": "47 σ, 53 π, 22 δ, 4 φ", "spin": 4, "S²": 6.09, "highest_filled_level_eV": -4.05, "dipole_D": 2.58, "spin_in_other_methods": {"LDA": 2, "ωB97M-V": 2, "CCSD(T)": 2}, "next_configuration_eV": 0.36, "starts_tried": 40}, {"distance_Å": 2.4, "screening": -0.000136, "electrons": "47 σ, 53 π, 22 δ, 4 φ", "spin": 4, "S²": 6.19, "highest_filled_level_eV": -4.31, "dipole_D": 3.17, "spin_in_other_methods": {"LDA": 2}, "next_configuration_eV": 0.63, "starts_tried": 33}]}, "convergence_with_the_basis": [{"distance_Å": 0.6, "r²SCAN_eV": {"double_zeta": 2283.1, "triple_zeta": 2255.8, "quadruple_zeta": 2247.2}, "triple_over_quadruple_in_%": 0.4}, {"distance_Å": 1.0, "r²SCAN_eV": {"double_zeta": 306.3, "triple_zeta": 299.8, "quadruple_zeta": 297.7}, "triple_over_quadruple_in_%": 0.7}, {"distance_Å": 1.5, "r²SCAN_eV": {"double_zeta": 37.85, "triple_zeta": 37.31, "quadruple_zeta": 36.93}, "triple_over_quadruple_in_%": 1.0}, {"distance_Å": 1.8, "r²SCAN_eV": {"double_zeta": 7.727, "triple_zeta": 7.503, "quadruple_zeta": 7.406}, "triple_over_quadruple_in_%": 1.3}], "against_VASP": {"about": "How close VASP's PAW files can come. These are other runs than those above: r²SCAN without spin and with Fermi smearing of 0.3 eV, for the pair and its atoms, so that both codes treat spin and occupations alike. The values are free energies. VASP had its PBE-made files, a cubic box of 11 Å and the stated cutoff. Its error is against PySCF with all electrons, and includes those of its frozen cores, its overlapping spheres, its cutoff and its box, and that of PySCF's basis. The box's reached 3.5% in tests with Cs, at 3 eV. VASP's error is given as a percentage only where the all-electron repulsion is over 3 eV. A null is a run that didn't converge or finish, as VASP's may not where its spheres overlap far.", "values": [{"distance_Å": 1.1, "all_electrons_eV": 192.4, "VASP_eV": {"Te and W at 400 eV": 66.96, "Te and W_sv at 400 eV": 100.5, "Te_sv_GW and W_sv_GW at 900 eV": 208.0}, "error_in_%": {"Te and W at 400 eV": -65.2, "Te and W_sv at 400 eV": -47.8, "Te_sv_GW and W_sv_GW at 900 eV": 8.1}}, {"distance_Å": 1.2, "all_electrons_eV": 125.4, "VASP_eV": {"Te and W at 400 eV": 52.92, "Te and W_sv at 400 eV": 74.65, "Te_sv_GW and W_sv_GW at 900 eV": 132.4}, "error_in_%": {"Te and W at 400 eV": -57.8, "Te and W_sv at 400 eV": -40.5, "Te_sv_GW and W_sv_GW at 900 eV": 5.5}}, {"distance_Å": 1.3, "all_electrons_eV": 82.37, "VASP_eV": {"Te and W at 400 eV": 41.68, "Te and W_sv at 400 eV": 55.42, "Te_sv_GW and W_sv_GW at 900 eV": 85.29}, "error_in_%": {"Te and W at 400 eV": -49.4, "Te and W_sv at 400 eV": -32.7, "Te_sv_GW and W_sv_GW at 900 eV": 3.5}}, {"distance_Å": 1.4, "all_electrons_eV": 54.26, "VASP_eV": {"Te and W at 400 eV": 32.25, "Te and W_sv at 400 eV": 40.56, "Te_sv_GW and W_sv_GW at 900 eV": 55.39}, "error_in_%": {"Te and W at 400 eV": -40.6, "Te and W_sv at 400 eV": -25.3, "Te_sv_GW and W_sv_GW at 900 eV": 2.1}}, {"distance_Å": 1.5, "all_electrons_eV": 34.8, "VASP_eV": {"Te and W at 400 eV": 23.63, "Te and W_sv at 400 eV": 28.42, "Te_sv_GW and W_sv_GW at 900 eV": 35.29}, "error_in_%": {"Te and W at 400 eV": -32.1, "Te and W_sv at 400 eV": -18.3, "Te_sv_GW and W_sv_GW at 900 eV": 1.4}}, {"distance_Å": 1.6, "all_electrons_eV": 21.05, "VASP_eV": {"Te and W at 400 eV": 15.67, "Te and W_sv at 400 eV": 18.38, "Te_sv_GW and W_sv_GW at 900 eV": 21.28}, "error_in_%": {"Te and W at 400 eV": -25.5, "Te and W_sv at 400 eV": -12.7, "Te_sv_GW and W_sv_GW at 900 eV": 1.1}}, {"distance_Å": 1.8, "all_electrons_eV": 5.286, "VASP_eV": {"Te and W at 400 eV": 4.013, "Te and W_sv at 400 eV": 4.874, "Te_sv_GW and W_sv_GW at 900 eV": 5.31}, "error_in_%": {"Te and W at 400 eV": -24.1, "Te and W_sv at 400 eV": -7.8, "Te_sv_GW and W_sv_GW at 900 eV": 0.4}}, {"distance_Å": 2.0, "all_electrons_eV": -1.584, "VASP_eV": {"Te and W at 400 eV": -1.966, "Te and W_sv at 400 eV": -1.698, "Te_sv_GW and W_sv_GW at 900 eV": -1.608}}, {"distance_Å": 2.2, "all_electrons_eV": -4.191, "VASP_eV": {"Te and W at 400 eV": -4.321, "Te and W_sv at 400 eV": -4.239, "Te_sv_GW and W_sv_GW at 900 eV": -4.207}}, {"distance_Å": 2.4, "all_electrons_eV": -4.769, "VASP_eV": {"Te and W at 400 eV": -4.798, "Te and W_sv at 400 eV": -4.777, "Te_sv_GW and W_sv_GW at 900 eV": -4.771}}]}, "notes_on_the_results": {"doubts": ["At 2, 2.2 Å a coupled-cluster amplitude is over 0.25, so one determinant describes the pair poorly, and MP2 and CCSD(T) are less sure there."]}, "run_times": ["a free atom's levels in PySCF, in r²SCAN and then Hartree–Fock, to choose its frozen core, 2 runs (1 atoms): 5 to 18 s each on 16 vCPUs (AMD EPYC).", "all-electron runs of a free atom in PySCF: a search of its configurations in r²SCAN, and then LDA, PBE0, ωB97M-V, Hartree–Fock, MP2 and CCSD(T), 2 runs (1 atoms): 67 to 366 s each on 16 vCPUs (AMD EPYC, Intel Xeon).", "all-electron runs of the pair at each distance in PySCF: a search of its configurations in r²SCAN, and then LDA, PBE0, ωB97M-V, Hartree–Fock, MP2 and CCSD(T) (2 atoms): 11,798 s on 32 vCPUs (AMD EPYC).", "a search of the pair's configurations, in all-electron Hartree–Fock in PySCF (2 atoms): 3,728 s on 32 vCPUs (AMD EPYC).", "all-electron runs of a free atom in PySCF, from each high-spin filling of its s and d orbitals: r²SCAN, LDA, PBE0, ωB97M-V, Hartree–Fock, MP2 and CCSD(T) (1 atoms): 236 s on 16 vCPUs (Intel Xeon).", "all-electron r²SCAN single points without spin in PySCF, of the pair and its atoms (2 atoms): 412 s on 16 vCPUs (Intel Xeon)."]}